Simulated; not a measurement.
{"formula": "ScAl", "space_group": "Pm-3m", "property": "surface energy and work function", "of": {"face": "(1 1 1)", "terminations": ["Al, with Sc at 0.97 Å beneath it as cut", "Sc, with Al at 0.97 Å beneath it as cut"]}, "method": {"name": "r²SCAN on a slab", "program": "dft", "known_error": "In our r²SCAN tests, work functions were 0.2 eV too low on average and up to 0.7 (37 faces of 16 crystals), and five elements' mean surface energies within 21% of measurement; compounds' are untested."}, "notes": ["The surface stress is rough: in our test on one face of a metal, it went from 0.8 to 1.9 N/m with the mesh and the thickness.", "The cut breaks 30.5 Sc–Al (2.92 Å) and 15.2 Sc–Sc (3.37 Å) bonds per nm², for the two new faces together.", "The slab's two sides differ, so its energy and stress are their means, and any pair of numbers is in the order of the terminations.", "The slab is bare and stoichiometric. A learned potential (PET-OMat) chose its cut and starting positions, from which r²SCAN relaxed it, with its middle held. A reconstruction may have been missed, and no other thickness was tried.", "The remaining notes are on the crystal's structure and ground state.", "A real form can lie above another if it is made at high pressure or temperature. DFT can also misrank two forms, as r²SCAN puts rutile above anatase, and hcp Co above bcc."], "caution": "The crystal's structure or ground state is in some doubt; see the notes after the results.", "structure": {"cell": {"a": 3.37}, "sites": [["Sc", "1a", 0, 0, 0], ["Al", "1b", 0.5, 0.5, 0.5]], "relaxed_in": "r²SCAN", "starting_structure": "a calculated one from the Materials Project", "slab": {"atoms": 16, "thickness_A": 15.6, "surface_cell": {"a": 4.77, "b": 4.77, "gamma": 60.0}}}, "values": {"mean_surface_energy_J_per_m2": 1.67, "work_function_eV": [4.61, 2.54], "mean_tensile_surface_stress_averaged_over_directions_N_per_m": 0.8, "outer_atoms_move_out_from_slab_middle_A": [{"Al": -0.15}, {"Sc": -0.09}]}, "ground_state": {"method": "r²SCAN", "program": "dft", "energy_above_hull_meV_per_atom": 6, "magnetic_order": "none"}, "notes_on_the_results": {"notes": ["Another cut of this face gives 1.57 J/m².", "The remaining notes are on the crystal's structure and ground state.", "The crystal lies 6 meV per atom above another structure of this formula, one from OQMD in space group Pbam."]}, "run_times": {"this_property": ["The learned potential PET-OMat, first guess at the structure, which DFT may not use (2 atoms): 10 s on 4 vCPUs (AMD EPYC).", "The learned potential PET-OMat, screening and relaxations of candidate slabs, 3 runs (at most 112 atoms): from 18 s (1 face) to 63 s (7 faces) on 16 vCPUs (Intel Xeon), summing to 1.8 min.", "r²SCAN relaxation in a fixed cell, 2 runs (cell with vacuum): 23 s (10 atoms, 121 k-points, 4 steps) and 3.8 min (28 atoms, 49 k-points, 8 steps) on 4 vCPUs.", "r²SCAN single point, 4 runs: from 6 s (2 atoms, 5,780 k-points) to 2.7 min (28 atoms, 100 k-points, cell with vacuum) on 4 vCPUs, summing to 3.5 min.", "r²SCAN relaxation in a fixed cell, 2 runs (cell with vacuum, 5 steps): 10 s (16 atoms, 64 k-points) and 29 s (32 atoms, 40 k-points) on 16 vCPUs (AMD EPYC).", "r²SCAN single point, 2 runs (cell with vacuum): 15 s (16 atoms, 144 k-points) and 74 s (32 atoms, 84 k-points) on 16 vCPUs (Intel Xeon).", "r²SCAN single point, 2 runs: 24 s (2 atoms, 4,896 k-points) and 52 s (4 atoms, 2,856 k-points) on 4 vCPUs (Intel Xeon).", "Together these used 99 vCPU-minutes.", "These runs were for 4 cuts of its faces together."]}}